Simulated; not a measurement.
{"formula": "Sc2AgGe2", "space_group": "P4/mbm", "property": "relaxed structure and formation energy", "method": {"name": "r²SCAN", "program": "dft", "known_error": "On alloys and other crystals with few anions or none in our tests, it missed measured formation enthalpies by 0.05 eV per atom and volumes by 1.5% on average. Its competing phases and elements may have used any of our builds. Put on one zero, their energies agreed within 0.13 meV per atom in nine of ten, but about one magnetic run in fifty ended in another state."}, "notes": ["A learned potential took the relaxation's first steps, and DFT finished it. No distortion of lower symmetry was looked for, except any that an order of spins or orbitals brings, so the crystal may be unstable against one.", "The hull is built from a list of measured and predicted phases of these elements, in the same method. Most of those were relaxed by a learned potential and then loosely by DFT, which in a few left the potential's cell as it was.", "In our tests the cohesive energies of 22 transition metals missed by 0.4 eV per atom on average, and a compound carries its elements' errors in proportion.", "The states at the Fermi level are averaged over about 0.1 eV.", "The formation energy is relative to hcp Sc (ferromagnetic in r²SCAN, unlike the real metal; the moments lower that metal by about 40 meV per Sc atom), fcc Ag and diamond Ge.", "Our list of phases has no other structure of this formula, so none was compared."], "structure": {"cell": {"a": 6.842, "c": 3.997}, "sites": [["Sc", "4g", 0.1743, 0.6743, 0], ["Ag", "2b", 0, 0, 0.5], ["Ge", "4h", 0.372, 0.872, 0.5]], "relaxed_in": "r²SCAN", "before_relaxation": {"source": "a calculated one from the Alexandria database", "space_group": "P4/mbm", "cell": {"a": 6.877, "c": 4.015}, "sites": [["Sc", "4g", 0.1731, 0.6731, 0], ["Ag", "2b", 0, 0, 0.5], ["Ge", "4h", 0.3708, 0.8708, 0.5]]}}, "values": {"formation_energy_eV_per_atom": -0.678, "energy_above_hull_meV_per_atom": 41, "cohesive_energy_eV_per_atom": 4.41, "band_gap_eV": 0.0, "states_at_fermi_level_per_eV_per_atom": 0.51, "unenhanced_sommerfeld_coefficient_mJ_per_K2_per_mol_of_atoms": 1.2, "density_g_per_cm3": 6.09, "volume_Å3_per_atom": 18.71, "magnetic_order": "none", "dimensions_of_bonding": 3, "is_polar": false, "nearest_neighbours_Å": {"Ge–Ge": 2.48, "Ag–Ge": 2.69, "Sc–Ge": 2.77}, "neighbours": {"Sc": "6 Ge (2 at 2.77 and 4 at 2.89 Å), 4 Ag at 3.22 Å and 5 Sc (1 at 3.37 and 4 at 3.57 Å)", "Ag": "4 Ge at 2.69 Å and 8 Sc at 3.22 Å [cuboctahedron]", "Ge": "1 Ge at 2.48 Å, 2 Ag at 2.69 Å and 6 Sc (2 at 2.77 and 4 at 2.89 Å)"}, "shortest_distances_of_other_pairs_Å": {"Ag–Ag": 4.0}, "lowest_mixture_of_other_formulas": [{"formula": "ScAgGe", "space_group": "P-62m", "share_of_atoms": 0.6, "formation_energy_eV_per_atom": -0.602, "structure_is_from": "the Materials Project"}, {"formula": "ScGe", "space_group": "Cmcm", "share_of_atoms": 0.4, "formation_energy_eV_per_atom": -0.895, "structure_is_from": "the Materials Project"}], "energy_above_that_mixture_meV_per_atom": 41}, "notes_on_the_results": {"notes": ["No lower state came from starting with parallel or opposed spins."]}, "run_times": {"relaxation_and_ground_state": ["The learned potential PET-MAD, first guess at the structure, which DFT may not use (10 atoms): 10 s on 4 vCPUs (AMD EPYC).", "r²SCAN single point, 9 runs (10 atoms): from 8 s (192 k-points, light settings) to 22 s (225 k-points, spin-polarised, light settings) on 4 vCPUs (AMD EPYC), summing to 2.1 min.", "r²SCAN single point, 3 runs (20 atoms, 96 k-points, spin-polarised, light settings): 9 to 19 s each on 16 vCPUs (AMD EPYC), summing to 42 s.", "r²SCAN relaxation (10 atoms, 192 k-points, 4 steps): 17 s on 4 vCPUs (AMD EPYC).", "r²SCAN single point with band energies (10 atoms, 224 k-points, bands at 138 k-points): 9 s on 16 vCPUs (AMD EPYC).", "Together these used 24 vCPU-minutes."]}}